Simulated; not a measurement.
{"formula": "LiEuPSe4", "space_group": "Ama2", "property": "dielectric response", "method": {"name": "PBEsol+U (U = 8.8 eV on Eu) perturbation theory, at 0 K, in its magnetic order", "program": "dft", "known_error": "In our tests of PBEsol on magnetic insulators, nearly all with a U, the electronic permittivity was typically 17% above the measured one (17 crystals, whose mean errors ran from 5 to 40%), and the static one typically 15% off, mostly too high, and at worst by about 43% (19, many measured at room temperature)."}, "notes": ["The indices and the reflectance, at normal incidence, hold well below the gap and above the vibrations, and the polarisability is by Clausius and Mossotti's relation. A single permittivity is a mean over directions, and the single index and the reflectance follow from the mean electronic permittivity. The principal indices are listed lowest first, and the birefringence is their spread.", "Tensors have x along a and y in the plane of a and b, and a Born tensor is that of the atom at its site's listed position, with a row for each direction of the field. An element's sites are numbered in the structure's order.", "The listed frequencies are harmonic, at Γ and transverse, with each degenerate set given once. Stability away from Γ wasn't calculated.", "The remaining notes are on the crystal's structure and ground state.", "A real form can lie above another if it is made at high pressure or temperature. DFT can also misrank two forms, as r²SCAN puts rutile above anatase, and hcp Co above bcc.", "r²SCAN can make the volume of a compound of divalent Eu 5% too small.", "r²SCAN puts europium's filled 4f states too high, so the real gap may be much wider than r²SCAN's.", "r²SCAN+rVV10 can choose the wrong magnetic order, or give one to a crystal that really has none."], "caution": "Some of these results are doubtful; see the notes after them.", "values": {"static_permittivity": null, "electronic_permittivity": 6.8, "ionic_permittivity": null, "refractive_index": 2.61, "principal_refractive_indices": [2.53, 2.536, 2.753], "birefringence": 0.223, "reflectance_below_the_gap": 0.199, "electronic_polarisability_Å3_per_formula_unit": 27.4, "static_permittivity_tensor": null, "electronic_permittivity_tensor": [[7.58, 0, 0], [0, 6.43, 0], [0, 0, 6.4]], "born_charges_e": [{"site": "Li", "mean": 1.12, "tensor": [[1.34, 0.29, 0], [0.38, 1.14, 0], [0, 0, 0.87]]}, {"site": "Eu", "mean": 2.6, "tensor": [[2.55, -0.62, 0], [-0.41, 2.71, 0], [0, 0, 2.53]]}, {"site": "P", "mean": 2.3, "tensor": [[2.23, 0, 0], [0, 2.53, 0.08], [0, -0.11, 2.14]]}, {"site": "Se1", "mean": -1.53, "tensor": [[-1.71, 0, 0], [0, -1.29, 0.48], [0, 0.35, -1.58]]}, {"site": "Se2", "mean": -1.7, "tensor": [[-2.36, 0, 0], [0, -1.52, -0.05], [0, -0.1, -1.22]]}, {"site": "Se3", "mean": -1.39, "tensor": [[-1.02, 0.21, -0.19], [0.14, -1.79, -0.18], [0.01, -0.17, -1.37]]}], "infrared_active_frequencies_cm-1": [7, 29, 36, 53, 57, 71, 80, 81, 93, 99, 114, 114, 118, 132, 133, 136, 161, 162, 164, 191, 202, 213, 215, 299, 356, 368, 405, 406, 418, 424, 424], "permittivity_that_each_adds": null, "other_optical_frequencies_cm-1": [34, 65, 84, 122, 148, 157, 294, 431], "highest_polar_longitudinal_frequency_cm-1": 429}, "structure": {"cell": {"a": 9.753, "b": 9.846, "c": 7.33}, "sites": [["Li", "4a", 0, 0, 0], ["Eu", "4a", 0, 0, 0.4737], ["P", "4b", 0.25, 0.2098, 0.9853], ["Se", "4b", 0.25, 0.0233, 0.1617], ["Se", "4b", 0.25, 0.3912, 0.1626], ["Se", "8c", 0.0594, 0.2091, 0.8185]], "relaxed_in": "r²SCAN+rVV10", "starting_structure": "a calculated one from the Materials Project"}, "ground_state": {"method": "r²SCAN+rVV10", "program": "dft", "energy_above_hull_meV_per_atom": 70, "magnetic_order": "antiferromagnetic"}, "notes_on_the_results": {"notes": ["Perturbation theory here doesn't take r²SCAN+rVV10 with spin, so the crystal was relaxed again in PBEsol+U, with a U of 8.8 eV on Eu. These results are for that crystal, and the structure that is given is the one from which it began. The new cell is 0.9% smaller, and its gap on the k-mesh is 1.00 eV.", "The static permittivity is too unsure to count as a result. A polar vibration, at 7 cm⁻¹, is too near zero to tell whether the crystal would distort, since for such a vibration a real frequency under 37 cm⁻¹ can't be told from an imaginary one. As calculated, the static permittivity would be 16.0 along a, 10.6 along b and 10.3 along c, with a mean of 12.3. The polar vibrations' mean frequency, weighted by what each adds and taken over inverse squares, is only roughly 15 cm⁻¹.", "The lowest optical vibration's kinetic energy is 85% Se and 14% Li, and the highest one's 84% P and 16% Se.", "With so narrow a gap the electronic permittivity can be far off.", "The remaining notes are on the crystal's structure and ground state.", "Another structure of this formula, one built by analogy with a form of LiEuPS₄, in space group I4_1/acd, lies 42 meV per atom below the crystal."]}, "run_times": {"this_property": ["PBEsol+U single point (28 atoms, 16 k-points, spin-polarised): 98 s on 4 vCPUs (AMD EPYC).", "PBEsol+U single point (28 atoms, 54 k-points, spin-polarised): 1.9 min on 16 vCPUs (AMD EPYC).", "PBEsol+U relaxation (28 atoms, 36 k-points, spin-polarised, 6 steps): 3.0 min on 16 vCPUs (Intel Xeon).", "PBEsol+U single point with band energies, 2 runs (28 atoms, 54 k-points, spin-polarised): 2.4 min (bands at 4 k-points) and 6.1 min (bands at 47 k-points) on 16 vCPUs (AMD EPYC).", "PBEsol+U DFPT Γ-point phonons, permittivity and Born charges with their ground state (28 atoms, 54 k-points, spin-polarised): 1.8 h on 32 vCPUs (AMD EPYC).", "Together these used 61 vCPU-hours."]}}